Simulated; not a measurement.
{"film": "amorphous In–Ga–Zn oxide (In:Ga:Zn = 10:1:1)", "defect": "one H in an oxygen vacancy", "series": "Single H atoms in oxygen vacancies in amorphous In–Ga–Zn oxide (In:Ga:Zn = 10:1:1), from site to site", "method": "Plane-wave PAW DFT in our DFT code, at the one k-point (¼, ¼, ¼) and at the film's own fixed lattice. r²SCAN found the structures, with the middle of a smooth cutoff at 330 eV in the searches and then at 540 eV. HSE06, DD-PBE0 and HISS are single points at those structures, at 510 eV. DD-PBE0 has 1/ε∞ = 0.25 of exact exchange, by the film's calculated ε∞, and HISS is a double range-separated hybrid. An even number of electrons was relaxed without spin, and then tested for a lower magnetic state in r²SCAN, but in the hybrids only at saddles with a narrow gap. \"HSE06, relaxed\" is no single point, but has each structure converged again in HSE06. At each charge DFT relaxed starting structures about the site, and for a full shell that stayed there a learned potential proposed more. The lowest form at the site was taken, which needn't be the lowest in the cell. Where hops were searched, it then settled, step by step, into any lower minimum that it reaches with its electrons kept, either over less than 0.2 eV or, if that minimum is no hop away, by a way no higher than its lowest hop. Values are for the settled form unless they say otherwise. Only forms with the H on metal were searched, and a hydroxyl beside trapped electrons may lie lower. Further electrons count as the defect's if a metal within 4.2 Å of the H has a good share of them, so their trap may be a new bond beside it. Some starts at −1 moved metals or an O by 1 to 3 Å to make room for one, and how fast such a form arises is unknown. The learned potential followed up only the first round of those starts, and only where that gave a new or lower form. A formation energy has the Fermi level at the conduction edge, counts O from ½O₂ and H from ½H₂ at rest, and has Kumagai and Oba's correction for a charge's images. A level (q/q′) is the Fermi level at which those charges tie. Levels are counted from the same method's conduction edge in the perfect cell, with its atoms at rest, so a negative one is in the gap and a positive one in the band. That edge is at Γ, from a 2×2×2 mesh. Electrons that spread over more than a quarter of the atoms are the band's, and give no value. Atoms' shares and charges, lengths and harmonic wavenumbers are r²SCAN's. A free energy adds the ideal gas and three modes for each atom that comes or goes, and no other change in the film's vibrations or edges. To see whether the glass itself had relaxed, each full shell's form was undone, with any missing O put back in the best of up to 25 holes. A form one hop away wasn't, and may include such a gain. It's the end of one of the lowest few hops, and others may end lower. In, Ga and Zn count as bonded to O within 2.65, 2.35 and 2.5 Å, and to H within 2.45, 2.2 and 2.25. A bond to O is broken or made if it passes that by 0.15 Å on both sides. Coordinates are in Å from the O, the vacant site, the H or the middle of two H.", "film's_making": "The film is modelled by 7 cubic, periodic and stoichiometric cells of 177 atoms, with no surface and no hydrogen of their own. A learned potential cooled each from a melt, at 30 K/ps from 1,900 to 700 K, at no pressure. Most compositions were cooled more slowly, but those like this one then tend to crystallise. 1 more of this film's cells was dropped for beginning to crystallise. r²SCAN relaxed the cells to zero pressure, though a cube keeps a shear stress of about 1 GPa, and aged them: it put a vacancy (neutral, and +2) or a proton at each O, or a hydride beside each metal atom, relaxed, undid that and relaxed again, and kept any form that was over 0.04 eV lower with no O–O or metal–metal bond. A wider search can still find lower ones. A sputtered or ALD film isn't made so, and its structure may differ.", "known_errors": "At 34 sites r²SCAN's search was repeated with twice the effort and another seed. Of their 60 forms, 49 kept their energy within 0.05 eV. Seven came out lower, by up to 0.4 eV (about 30% of r²SCAN's gap), and four higher, by up to 0.75. Forms in five compositions were relaxed again in cells eight times as large, in r²SCAN at the lower cutoff and with no new search. Some bare vacancies then gave their electrons to the band, and fell by 0.4 to 1.5 eV (30% of r²SCAN's gap or more), so the small cell can hold forms that a film wouldn't. They were all three neutral ones whose filled level lay within 0.3 eV of the conduction edge, three of 13 from there to 0.7, and seven of nine at +1 within 0.6, but none of 13 deeper forms. With electrons kept at the defect, 39 levels moved by 0.05 eV (root mean square; 4% of that gap), and 81 formation energies by 0.06, but 20 others, in which more than five atoms move over 0.5 Å, by 0.18 (15%). At the same structures, 16 r²SCAN levels differed in VASP by 0.04 eV, and 40 formation energies by 0.07 (root mean squares; 3 and 5% of the gap). From each method's conduction edge, 29 levels lay on average 0.57 eV higher in r²SCAN than in the RPA with G₀W₀'s edge, and 0.40 higher in HSE06 (19 and 14% of G₀W₀'s gap). DD-PBE0's and HISS's differed from the RPA's by 2 and 5% of it (root mean squares), though their gaps are 17% wider. Those tests were made before starts that rearrange the film were added at −1. With about twice the starts, that form's energy then stayed within 0.05 eV at 11 of 16 sites, fell at two, by up to 0.7 eV (about half of r²SCAN's gap), and rose at three, by up to 0.5. In cells eight times as large, 20 forms with two electrons trapped beside one H were relaxed again too. Five of the nine whose filled level lay over r²SCAN's conduction edge or within 0.3 eV of it gave them to the band, but none of 11 deeper ones. With their electrons kept, their levels moved by 0.05 eV (root mean square; 3% of r²SCAN's gap). ", "lab_check": "We found no measured thermodynamic level or formation energy of this defect in an amorphous film, so those and their trends with composition are unchecked. In crystalline ZnO, r²SCAN makes H on an O site a shallow donor, as is observed. Five of hydrogen's harmonic wavenumbers in crystalline ZnO and In₂O₃ were 5.3% from measured ones in r²SCAN (root mean square, with the stretches' anharmonicity taken out), which just misses our bar of 5%. This defect's two were 8% low and 5% high. HSE06's gap of amorphous InGaZnO₄ is 21% under measured ones, and DD-PBE0's and HISS's are 8 to 9% over.", "cell": {"atoms": "In60 Ga6 Zn6 O105", "side_Å": 13.35, "film's_density_g/cm³": 6.57}, "site": "cell 5, site 167 (In3Zn), an O that was chosen at random, apart from its cell's others", "that_O_in_the_perfect_film": {"its_metals_(and_how_many_O_each_has)": "Zn at 2.03 Å (4 O), In at 2.13 Å (5 O), In at 2.16 Å (5 O), In at 2.37 Å (5 O)", "Bader_charge_e": -1.27, "electron's_potential_energy_over_the_mean_at_O_eV": -0.37, "atoms_within_3.5_Å_xyz": "O 0.00 0.00 0.00; Zn 1.71 -0.11 1.08; In -0.01 -1.13 -1.81; In -1.24 1.76 -0.07; In -1.20 -1.53 1.35; O -0.59 -2.63 -0.32; O -2.78 0.72 -1.11; O 1.15 0.71 2.81; O 2.49 -1.90 0.61; O -1.43 2.11 1.94; O 0.51 3.13 -0.59; O -2.92 -0.56 1.34; O 0.37 -2.13 2.58; O 3.15 1.14 0.82; O 1.93 -1.55 -2.43"}, "cell's_gap_eV": {"r²SCAN": 0.99, "HSE06": 2.01, "DD-PBE0": 2.7, "HISS": 2.91, "HSE06, relaxed": 2.12}, "calculated_static_permittivity_in_the_correction": 14.6, "charges": [{"charge": "+1", "starting_structures": "28", "hydrogen_is": "H on metal", "hydrogen": [{"nearest_O_Å": 2.881, "its_metals": "In at 1.87 Å (4 O), In at 2.00 Å (4 O)", "Bader_charge_e": -0.43}], "from_the_chosen_site_Å": 0.97, "film's_change": {"furthest_move": "O by 0.94 Å", "move_over_0.5_Å": "2 O, 1 Zn and 1 In", "bonds_broken": "1 In–O and 1 Zn–O", "bonds_made": "2 In–O"}, "atoms_within_3.5_Å_xyz": "H 0.00 0.00 0.00; In 0.02 -1.53 -1.07; In -1.23 1.43 0.65; O 0.52 2.82 0.27; O -2.83 0.48 -0.32; O -0.57 -2.73 0.72; O -1.15 -0.76 -2.69; O -1.12 1.12 2.67; O 2.01 -1.92 -1.52; O 1.19 0.91 -2.93; Zn -2.39 0.77 -2.18; Zn 2.15 -0.63 2.59", "H's_wavenumbers_cm⁻¹": [1395, 743, 576], "formation_energy_eV": {"r²SCAN": 2.76, "HSE06": 2.73, "DD-PBE0": 3.03, "HISS": 3.31, "HSE06, relaxed": 2.77}, "of_which_the_images'_correction_in_r²SCAN_eV": 0.08, "a_lower_form_one_hop_away": {"hop": "from H on metal to a hydroxyl", "barrier_in_r²SCAN_eV": 0.93, "formation_energy_eV": {"r²SCAN": 2.12, "HSE06": 2.16, "DD-PBE0": 2.48, "HISS": 3.15, "HSE06, relaxed": 2.2}}, "to_add_for_a_free_energy_eV": {"for its O, against 0.2 bar of O₂": {"100 °C": -0.38}, "for its H, against 0.05 bar of H₂": {"100 °C": 0.28}, "note": "Those two gases can't be in equilibrium together. In H₂, water sets a far lower potential for O, which wasn't calculated."}}, {"charge": "0", "starting_structures": "4, of which 4 gave electrons to the conduction band", "no_form": "r²SCAN found none here, and the hybrids weren't tried."}, {"charge": "−1", "starting_structures": "74, of which 47 gave electrons to the conduction band, 3 trapped their charge elsewhere in the film and 2 went to another place or bonding", "hydrogen_is": "H on metal", "hydrogen": [{"nearest_O_Å": 2.653, "its_metals": "Zn at 1.65 Å (3 O), In at 1.99 Å (5 O)", "Bader_charge_e": -0.48}], "trapped_electrons": {"of_the_highest_filled_level": "In with 3 O has 21% (and gains 0.76 e), In with 4 O has 8% (and gains 0.37 e)", "closest_of_those_metals": "In–In at 2.85 Å, against 3.60 in the perfect film"}, "from_the_chosen_site_Å": 1.06, "film's_change": {"furthest_move": "In by 1.23 Å", "move_over_0.5_Å": "2 In", "bonds_broken": "2 In–O", "bonds_made": "2 In–O"}, "atoms_within_3.5_Å_xyz": "H 0.00 0.00 0.00; Zn 1.61 0.13 0.31; In -1.32 -1.33 0.68; O 0.39 -1.93 1.78; O -1.42 2.14 0.78; In -1.31 1.97 -1.27; O 1.29 1.04 2.15; O -0.73 -2.46 -0.95; O 2.41 -1.62 -0.36; O -3.05 -0.43 0.24; In 0.16 0.33 -3.09; In 0.20 -0.29 3.23; O 2.98 1.39 -0.20; In 1.01 -3.29 0.01; O -1.84 -0.08 2.91; In 0.12 2.78 2.09", "H's_wavenumbers_cm⁻¹": [1470, 938, 650], "trapped_electrons'_Kohn–Sham_level_eV": {"r²SCAN": -0.18, "HSE06": -0.77, "DD-PBE0": -1.43, "HISS": -1.33, "HSE06, relaxed": -0.81}, "formation_energy_eV": {"r²SCAN": 4.43, "HSE06": 4.09, "DD-PBE0": 3.79, "HISS": 4.11, "HSE06, relaxed": 4.05}, "of_which_the_images'_correction_in_r²SCAN_eV": 0.09, "to_add_for_a_free_energy_eV": {"for its O, against 0.2 bar of O₂": {"100 °C": -0.38}, "for its H, against 0.05 bar of H₂": {"100 °C": 0.31}, "note": "Those two gases can't be in equilibrium together. In H₂, water sets a far lower potential for O, which wasn't calculated."}}], "level_(+1/−1)_from_the_conduction_edge_eV": {"r²SCAN": 0.84, "HSE06": 0.68, "DD-PBE0": 0.38, "HISS": 0.4, "HSE06, relaxed": 0.64}, "that_level_with_the_lower_forms_one_hop_away_eV": {"r²SCAN": 1.16, "HSE06": 0.96, "DD-PBE0": 0.66, "HISS": 0.48, "HSE06, relaxed": 0.93}, "stable_charge_at_the_conduction_edge,_before_any_hop": {"r²SCAN": "+1", "HSE06": "+1", "DD-PBE0": "+1", "HISS": "+1", "HSE06, relaxed": "+1"}, "those_methods_agree_on_it": true, "formation_energy_of_this_site's_vacancy_with_no_H,_before_any_settling_elsewhere,_by_charge_eV": {"+2": {"r²SCAN": 2.46, "HSE06": 2.41, "DD-PBE0": 3.03, "HISS": 3.33, "HSE06, relaxed": 2.47}, "0": {"r²SCAN": 3.16, "HSE06": 2.93, "DD-PBE0": 2.94, "HISS": 3.34, "HSE06, relaxed": 2.93}}, "energy_of_filling_it_from_H₂,_for_each_H,_with_electrons_at_the_conduction_edge_eV": {"from charge 0 to +1": {"r²SCAN": -0.4, "HSE06": -0.2, "DD-PBE0": 0.09, "HISS": -0.03, "HSE06, relaxed": -0.15}, "from charge +2 to +1": {"r²SCAN": 0.3, "HSE06": 0.32, "DD-PBE0": 0.01, "HISS": -0.02, "HSE06, relaxed": 0.3}}, "notes": ["At charge −1, in r²SCAN, the highest filled level lies over the conduction edge or within 0.3 eV of it, so in a larger cell the band may take its electrons."], "note_on_the_runs": "A run of rough relaxations has up to four, with the time of all and the steps of the longest.", "run_times": ["rough r²SCAN relaxations of a search, in our DFT code, 19 runs (177 atoms): 34 to 1,011 s each on 8 vCPUs (AMD EPYC, Intel Xeon).", "relaxations with a learned potential, and not DFT, 2 runs (177 atoms): 7 to 8 s each on one shared H100.", "rough r²SCAN relaxations of a search, in our DFT code, 22 runs (177 atoms): 135 to 2,319 s each on 4 vCPUs (AMD EPYC, Intel Xeon).", "r²SCAN relaxation and single point, in our DFT code, 4 runs (177 atoms): 185 to 317 s each on 8 vCPUs (AMD EPYC, Intel Xeon).", "single points in HSE06, DD-PBE0, HISS, with the search for lower states, in our DFT code (177 atoms): 999 s on 16 vCPUs (AMD EPYC).", "HSE06 relaxation and single point, in our DFT code (177 atoms): 749 s on 16 vCPUs (AMD EPYC).", "r²SCAN force constants by finite differences, in our DFT code, 3 runs (177 atoms): 197 to 304 s each on 8 vCPUs (AMD EPYC, Intel Xeon).", "single points in HSE06, DD-PBE0, HISS, with the search for lower states, in our DFT code (177 atoms): 47 s on one H100.", "HSE06 relaxation and single point, in our DFT code (177 atoms): 38 s on one H100.", "the molecule O₂ in each method, in our DFT code (2 atoms): 82 s on one H200.", "the molecule H₂ in each method, in our DFT code (2 atoms): 65 s on one H200.", "r²SCAN relaxation and single point, in our DFT code (177 atoms): 12 s on one H200.", "single points in HSE06, DD-PBE0, HISS, with the search for lower states, in our DFT code (177 atoms): 42 s on one H200.", "HSE06 relaxation and single point, in our DFT code (177 atoms): 22 s on one H200.", "single points in r²SCAN, HSE06, DD-PBE0, HISS, with the search for lower states, in our DFT code (177 atoms): 136 s on one H200.", "single points in HSE06, with the search for lower states, in our DFT code (177 atoms): 42 s on one H200."]}